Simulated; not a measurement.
{"formula": "K10Po4Se", "space_group": "I4/m", "property": "electric field gradients and quadrupole couplings", "method": {"name": "r²SCAN+rVV10", "program": "dft", "known_error": "In our tests on 74 crystals, 83 quadrupole couplings of various elements lay typically 10% from the measured ones, and within 25% four times in five, though small ones can be far off."}, "notes": ["The gradients are for atoms at rest. Vzz is the tensor's principal value of largest size. A coupling is the size of eQVzz/h, for the isotope's tabulated quadrupole moment Q (Stone, IAEA, INDC(NDS)-0833, 2021). A site's number counts its element's sites in the structure's order.", "Spin–orbit coupling is left out, which can move the gradients at and beside Po. In our tests it moved some heavy elements' by next to nothing, and Bi's in Bi₂Se₃ by over half.", "We haven't compared a gradient at Po with measurement, so the known error doesn't cover it.", "The remaining notes are on the crystal's structure and ground state.", "Nearly all the compounds of Po from which the hull is built are copies of like elements' compounds, so a missing competing phase is likelier than usual.", "Without spin–orbit coupling, the gap in r²SCAN+rVV10 of a compound of Pb, Bi or Po can be far wider than the real one, as it is in PbTe and Bi₂Te₃.", "With spin–orbit coupling a gap in r²SCAN+rVV10 is usually too narrow, so it needn't be nearer the real one than the gap without."], "caution": "Some of these results are doubtful; see the notes after them.", "structure": {"cell": {"a": 12.893, "c": 8.167}, "sites": [["K", "4d", 0, 0.5, 0.25], ["K", "16i", 0.0962, 0.1919, 0.239], ["Po", "8h", 0.2027, 0.3992, 0], ["Se", "2a", 0, 0, 0]], "relaxed_in": "r²SCAN+rVV10", "starting_structure": "a guess, made by putting other elements into another crystal's structure, with its cell estimated from like compounds, by learned potentials and a fit to DFT's volumes"}, "values": {"sites": {"K1": {"Vzz_1e21_V_per_m2": 0.116, "asymmetry": 0.0, "Vzz_axis": "along c", "isotope": "39K", "quadrupole_coupling_size_MHz": 0.17, "highest_NQR_line_MHz": 0.085}, "K2": {"Vzz_1e21_V_per_m2": -0.46, "asymmetry": 0.11, "Vzz_axis": "towards a neighbouring Se", "isotope": "39K", "quadrupole_coupling_size_MHz": 0.667, "highest_NQR_line_MHz": 0.334}, "Po": {"Vzz_1e21_V_per_m2": -2.61, "asymmetry": 0.96}, "Se": {"Vzz_1e21_V_per_m2": -0.012, "asymmetry": 0.0}}}, "ground_state": {"method": "r²SCAN+rVV10", "program": "dft", "energy_above_hull_meV_per_atom": 11, "magnetic_order": "none"}, "notes_on_the_results": {"notes": ["Where the asymmetry is near 1, Vzz's sign and axis say little."]}, "run_times": {"this_property": ["r²SCAN+rVV10 single point with electric field gradients (15 atoms, 81 k-points): 24 s on 16 vCPUs (Intel Xeon)."]}}